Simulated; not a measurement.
{"formula": "SrCu(SO4)2", "space_group": "P-1", "property": "relaxed structure and formation energy", "method": {"name": "r²SCAN", "program": "dft", "known_error": "On oxides and halides in our tests, it missed measured formation enthalpies by 0.07 eV per atom and volumes by 1% on average. Its competing phases and elements may have used any of our builds. Put on one zero, their energies agreed within 0.13 meV per atom in nine of ten, but about one magnetic run in fifty ended in another state."}, "notes": ["A learned potential took the relaxation's first steps, and DFT finished it. No distortion of lower symmetry was looked for, except any that an order of spins or orbitals brings, so the crystal may be unstable against one.", "The hull is built from a list of measured and predicted phases of these elements, in the same method. Most of those were relaxed by a learned potential and then loosely by DFT, which in a few left the potential's cell as it was.", "In our tests the cohesive energies of 22 transition metals missed by 0.4 eV per atom on average, and a compound carries its elements' errors in proportion.", "A label such as O1 counts that element's sites, in the structure's order.", "Our list of phases has no other structure of this formula, so none was compared.", "Its gap is called direct or indirect in the zone of the magnetic cell, which is twice as large as the crystal's primitive cell and folds its bands.", "r²SCAN can choose the wrong magnetic order, or give one to a crystal that really has none."], "caution": "Some of these results are doubtful; see the notes after them.", "values": {"formation_energy_eV_per_atom": -1.782, "energy_above_hull_meV_per_atom": 39, "cohesive_energy_eV_per_atom": 4.64, "band_gap_eV": 1.29, "gap_is_direct": false, "least_direct_gap_eV": 1.33, "density_g_per_cm3": 4.03, "volume_Å3_per_atom": 11.8, "magnetic_order": "antiferromagnetic", "kind_of_order_is_decided_in_this_method": true, "net_moment_μB_per_formula_unit": 0.0, "dimensions_of_bonding": 3, "is_polar": false, "nearest_neighbours_Å": {"S–O": 1.46, "Cu–O": 1.98, "Sr–O": 2.74}, "neighbours": {"Sr": "12 O at 2.74 to 3.01 Å [distorted SrO₁₂ cuboctahedron]", "Cu": "6 O (2 at 1.98, 2 at 1.99 and 2 at 2.36 Å) [CuO₆ octahedron, uneven bonds, angles 85 to 95°]", "S": "4 O (1 at 1.46 and 3 at 1.49 Å)", "O1 and O2": "1 S at 1.49 Å, 1 Cu at 1.98 to 1.99 Å (S–O–Cu 127 to 132°) and 1 Sr at 2.87 to 3.01 Å", "O3": "1 S at 1.49 Å and 3 Sr (1 at 2.75 and 2 at 2.80 Å)", "O4": "1 S at 1.46 Å, 1 Cu at 2.36 Å (S–O–Cu 128°) and 1 Sr at 2.74 Å"}, "shortest_distances_of_other_pairs_Å": {"Sr–S": 3.23}, "lowest_mixture_of_other_formulas": [{"formula": "CuSO4", "space_group": "Pnma", "share_of_atoms": 0.5, "formation_energy_eV_per_atom": -1.219, "structure_is_from": "the Materials Project"}, {"formula": "SrSO4", "space_group": "P2_1/c", "share_of_atoms": 0.5, "formation_energy_eV_per_atom": -2.424, "structure_is_by_analogy": true}], "energy_above_that_mixture_meV_per_atom": 39}, "structure": {"cell": {"a": 4.692, "b": 4.783, "c": 7.589, "alpha": 87.3, "beta": 72.13, "gamma": 61.6}, "sites": [["Sr", "1a", 0, 0, 0], ["Cu", "1g", 0, 0.5, 0.5], ["S", "2i", 0.4866, 0.2624, 0.7395], ["O", "2i", 0.1736, 0.7501, 0.3263], ["O", "2i", 0.2349, 0.5314, 0.6688], ["O", "2i", 0.361, 0.3292, 0.9462], ["O", "2i", 0.4844, 0.0441, 0.31]], "relaxed_in": "r²SCAN", "before_relaxation": {"source": "a calculated one from the Alexandria database", "space_group": "R-3", "cell": {"a": 4.829, "c": 21.774}, "sites": [["Sr", "3a", 0, 0, 0], ["Cu", "3b", 0, 0, 0.5], ["S", "6c", 0, 0, 0.2459], ["O", "6c", 0, 0, 0.3148], ["O", "18f", 0.0055, 0.2971, 0.2254]]}}, "notes_on_the_results": {"notes": ["The crystal's relaxation began in space group R-3 with 12 atoms in the primitive cell, and didn't keep that symmetry.", "Through its 12 O, Sr shares edges with 6 Sr and 6 S, and corners with 6 Cu. Through its 6 O, Cu shares corners with 6 Sr and 6 S. Through its 4 O, S shares edges with 3 Sr, and corners with 3 Cu.", "The formation energy is relative to fcc Sr (ferromagnetic in r²SCAN, unlike the real metal; the moments lower that metal by about 8 meV per Sr atom), fcc Cu, orthorhombic S₈ and O₂ molecules.", "The SrSO₄ in the mixture lies 2 meV per atom below a measured form, which is in space group Pnma (COD 9004483).", "Without a U, the gap in r²SCAN of a compound with moments on an open d shell can be several times too narrow."]}, "run_times": {"relaxation_and_ground_state": ["The learned potential PET-MAD, first guess at the structure, which DFT may not use (12 atoms): 19 s on 4 vCPUs (AMD EPYC).", "r²SCAN single point, 3 runs (12 atoms): from 8 s (196 k-points, light settings) to 9 s (196 k-points, spin-polarised, light settings) on 4 vCPUs (AMD EPYC), summing to 26 s.", "r²SCAN single point, 11 runs (spin-polarised): from 6 s (12 atoms, 256 k-points, light settings) to 24 s (24 atoms, 144 k-points) on 16 vCPUs (AMD EPYC), summing to 2.5 min.", "r²SCAN relaxation, 3 runs (spin-polarised): from 15 s (12 atoms, 320 k-points, 5 steps) to 43 s (24 atoms, 72 k-points, 14 steps) on 16 vCPUs (AMD EPYC), summing to 90 s.", "r²SCAN single point with band energies, 2 runs (24 atoms, 144 k-points, spin-polarised): 33 s (bands at 59 k-points) and 50 s (bands at 155 k-points) on 16 vCPUs (AMD EPYC).", "Together these used 90 vCPU-minutes."]}}